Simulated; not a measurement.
{"title": "Selective deposition: a molecule's loss from a full layer of Hacac [acetylacetone (enol)] on bare Cu(111), by H₂O [water]", "notation": "A star marks what is bound to the surface. Where an atom or a bond is called the face's, it may be the layer's.", "scope": "Only a few sorts of loss were searched, and “the by-product” is whatever leaves the layer. The co-reactant has to react within the layer. Any that splits elsewhere on the metal and diffuses in is left out. No other isomer of what leaves was searched.", "series": [{"series": "Selective deposition: a molecule's loss from a layer of Hacac [acetylacetone (enol)] on each surface, by H₂O [water]", "what_changes": "the surface"}, {"series": "Selective deposition: a molecule's loss from a layer of each inhibitor on bare Cu(111), by H₂O [water]", "what_changes": "the inhibitor"}, {"series": "Selective deposition: a molecule's loss from a layer of Hacac [acetylacetone (enol)] on bare Cu(111), by each co-reactant", "what_changes": "the co-reactant"}], "method": {"slab": "The slab was cut from the bulk crystal, with 4 atomic layers. The lowest 2 are held at the bulk's places. Its pattern was then repeated in a wider cell. It carries a layer of C₅H₇O₂ from Hacac, held by O–Cu bonds (Hacac → C₅H₇O₂* + ½ H₂), with 4 in the cell, or 2.7 per nm². Learned potentials proposed that packing, and it's full by our own criterion. For each sort of loss up to three molecules were tried, from the half that the potential finds better held (or the nearest pairs, for a disulfide), and the easiest is given. A weaker one may go sooner, and the last ones later. For this record DFT relaxed all but the 54 held atoms of the slab's 164 (Cu₁₀₈C₂₀H₂₈O₈), in a periodic cell of 13.08 by 13.08 Å at 120° (1.48 nm²) that is 27.5 Å high.", "dft": "Plane-wave PAW DFT, with a cutoff of 540 eV (around which the plane waves fade out), a 2×2 mesh of k-points shifted from Γ by 0.5 and 0.5 of a step, Gaussian smearing of 0.2 eV and a dipole correction. Each gas is one molecule in a box, at the same cutoff. Structures were converged on r²SCAN+rVV10's own forces, to 0.03 eV/Å unless a doubt says otherwise, by our optimiser, in which a learned potential only chooses the next point. Each energy is then a single point with a search for lower electronic states, magnetic ones included. The values in optB88-vdW, rev-vdW-DF2 and RPBE are such single points on r²SCAN+rVV10's structures, and not those methods' own minima or saddles. RPBE has no dispersion term, so can put a state that dispersion binds, as it does a large adsorbed molecule, far too high.", "search_for_poses": "The bound state is the lowest unreacted one that the searches for reactions met, so only places near the reacting sites were tried.", "search_for_reactions": "The sorts of reaction were chosen by rule, from the molecule's groups and the face's sites. Each was searched with the potential PET-MAD (PET-MAD-S 1.6, learned from r²SCAN without spin), with D3(BJ) added, from many docked starts at a few sites of each kind, by climbing from half-made bonds and by driving them. DFT followed the likeliest paths of the likeliest sorts, going by their tops and by how firmly their products are held. A product is its own path's, where one was joined, and a lower one may lie at another site. No barrier was searched for between the gas, the bound state and a path's own start. A lower path, or another reaction altogether, may exist.", "warnings": "The optimiser's points go through the program's interface for dynamics, which can warn of a trajectory's energy whenever the search jumps to an unrelated structure. A real change of electronic state at a given structure shows against its single point, and is then listed as a doubt.", "states": "All of these are r²SCAN+rVV10's, unless a key names another method. An atom's number is its place in the cell, and a bonded neighbour is any atom within about 1.3 times the sum of the covalent radii, which at a saddle can be a mere contact. An imaginary wavenumber is from DFT's curvature along a direction that the optimiser's model gave, so its size is a lower limit. Where a molecule has no bound empty level, its LUMO is a state of its box. A d band's centre is taken from 10 eV below the Fermi level to 5 eV above. The dipole is the whole cell's, and is positive where its positive end is on top. Positions are those of the molecule and the atoms that hold it, with the vacuum along +z."}, "known_errors": ["This method's transition states missed our check against measurements: r²SCAN+rVV10 put 18 of 19, mostly of small molecules on silicon and metals, lower against the gas than experiments do, and was off by 0.38 eV on average (76% of their mean size, or 3.7 decades in a rate at 250 °C), and rev-vdW-DF2 by 0.30 eV (59%). A second check judged r²SCAN+rVV10's mean errors by pass marks that we fixed beforehand. Its measurements are mostly of small molecules, and its desorptions mostly of weakly bound ones, near 200 K. The 55 free-energy barriers to desorption from metals were 22% off, mostly too high, which passes, but is no better than guessing one value for all (rev-vdW-DF2 was 30% off, mostly too low, and misses). Without Au and Ag r²SCAN+rVV10's error is 32%, which would miss. The 31 on bare oxides and graphite were 18% off, which passes (rev-vdW-DF2 was 29% off, and misses). The 20 prefactors of desorption were 1.5 decades off, mostly too high, which only just passes, but is no better than guessing one value for all. The 16 free-energy barriers to a first reaction on metals were 26% off, mostly too low, which misses (rev-vdW-DF2 was 26% off, mostly too low, and misses). The 14 free-energy barriers to a layer's decomposition on metals were 51% off, mostly too high, which misses, and is no better than guessing one value for all (rev-vdW-DF2 was 50% off, and misses). The worst was four times too high, in a perfect layer that left its fragments no free site, and 3 more layers gave no value. The 10 chances that a precursor reacts at a collision were 4.2 decades off, too high in 8, which misses, and is no better than guessing one value for all (rev-vdW-DF2 was 4.0 decades off, too high in 8, and misses). About half of those references are our estimates from the dose that saturates a face, whereas the calculation is for its best site. The 12 chances that H₂ or CH₄ reacts at a collision with a metal were 1.6 decades off, too high in 12, which passes (rev-vdW-DF2 was 1.0 decades off, too high in 10, and passes). The 43 full layers' densities were 27% off, which misses. On metals the outcome was right for 42 of 43 molecules that react on heating, and 18 of 27 that leave whole, which misses. Another 5 of its slowest cases hadn't ended. No rate was checked for a precursor of Mo, Ru or Hf, on a native oxide, or for any precursor on a layer.", "Outside the rates, energies are electronic ones, extrapolated to no smearing, with no zero-point, thermal or entropy terms and no spin–orbit coupling. They hold for this slab and coverage, and the slab's size wasn't varied for this case.", "The layer is one small, perfect patch, and its neighbours' rearranging adds noise to every energy. A molecule beside a gap, a step or an earlier loss may go much sooner. One that has made further bonds to the face or to its neighbours, which this layer leaves out, may go much later.", "These are calculated steps on ideal slabs, and no forecast of whether or where a film grows, even where the methods agree. A rule that we built on such steps called 22 of 50 published cases of selective deposition rightly (44%), where always saying “no selectivity” gets 25."], "doubts": ["Some of these results are doubtful; see the notes after them."], "binding": {"value": {"quantity": "adsorption energy, which is negative where it binds. With its sign turned it's the barrier to desorption, if none lies in the way of adsorption", "eV": {"r²SCAN+rVV10": -0.76, "optB88-vdW": -0.72, "rev-vdW-DF2": -0.67, "RPBE": -0.19}, "agreement": "The slab's 3 methods with dispersion agree on the sign, and span 0.09 eV, or 12% of r²SCAN+rVV10's value. RPBE, without dispersion, has the same sign as r²SCAN+rVV10."}, "held_by": "1 bond between its O and the face's Cu and 2 hydrogen bonds between its H and the face's O", "shortest_distances_Å": {"its O to the face's Cu": 2.08, "its H to the face's O": 1.61}, "its_most_stretched_bond": "O–H, by 4%", "states": {"the surface alone": {"bonded_neighbours_Å": {"Cu97": "9 Cu at 2.46 to 2.54", "O125": "C124 1.28, Cu98 2.06"}, "bader_charges_e": {"Cu97": -0.05, "O125": -1.23}, "work_function_eV": 3.07, "d_band_centres_from_the_fermi_level_eV": {"Cu97": -2.68}, "dipole_e_Å": 1.56}, "the free molecule": {"bonded_neighbours_Å": {"O165": "H166 0.96, H167 0.96", "H166": "O165 0.96"}, "bader_charges_e": {"O165": -1.13, "H166": 0.57}, "homo_lumo_gap_eV": {"r²SCAN+rVV10": 7.22}}, "the bound molecule": {"bonded_neighbours_Å": {"Cu97": "O165 2.08, 9 Cu at 2.48 to 2.60", "O125": "C124 1.28, Cu98 2.11", "O165": "H167 0.99, H166 1.00, Cu97 2.08", "H166": "O165 1.00"}, "bader_charges_e": {"Cu97": 0.17, "O125": -1.23, "O165": -1.25, "H166": 0.64, "sum over the atoms from the gas": 0.01}, "work_function_eV": 3.11, "dipole_e_Å": 1.52}}, "vibrations": {"method": "r²SCAN+rVV10, harmonic, with imaginary wavenumbers written as negative", "moving_atoms": "H2O3", "zero_point_energy_less_the_reactants_eV": 0.12, "wavenumbers_per_cm": [3270, 2978, 1625, 1027, 982, 926, 915, 718, 436, 408, 284, 272, 247, 212, 198]}, "positions_Å": "Cu97 -5.86 -0.01 12.19; Cu98 -3.58 1.19 12.24; C124 -2.63 0.34 15.05; O125 -3.49 0.98 14.34; O165 -5.90 0.00 14.27; H166 -4.96 0.32 14.41; H167 -5.92 -0.97 14.42"}, "reactions": [{"sort": "the group's replacement by the co-reactant", "equation": "C₅H₇O₂* + H₂O → Hacac + OH*", "outcome": "DFT joined no sound path from the reactants to the product. Nor did it find a saddle near the proposed top.", "doubts": ["Some of these results are doubtful; see the notes after them."], "values": [{"quantity": "barrier, from the bound molecule to the constrained top", "eV": {"r²SCAN+rVV10": 0.68, "optB88-vdW": 0.67, "rev-vdW-DF2": 0.63, "RPBE": 0.47}, "agreement": "The slab's 3 methods with dispersion span 0.05 eV, or 7% of r²SCAN+rVV10's value."}, {"quantity": "energy of the constrained top, from the reactants apart", "eV": {"r²SCAN+rVV10": -0.08, "optB88-vdW": -0.05, "rev-vdW-DF2": -0.04, "RPBE": 0.28}, "agreement": "The slab's 3 methods with dispersion agree on the sign, and span 0.04 eV, about a value near zero. RPBE, without dispersion, has the opposite sign to r²SCAN+rVV10."}, {"quantity": "reaction energy with the by-product in the gas, from the reactants apart", "eV": {"r²SCAN+rVV10": 0.63, "optB88-vdW": 0.67, "rev-vdW-DF2": 0.44, "RPBE": -0.72}, "agreement": "The slab's 3 methods with dispersion agree on the sign, and span 0.23 eV, or 37% of r²SCAN+rVV10's value. RPBE, without dispersion, has the opposite sign to r²SCAN+rVV10."}], "states": [{"state": "the constrained top", "lengths_Å": {"H166–O129": 1.16, "O165–H166": 1.24, "O165–Cu86": 2.1, "O125–Cu83": 2.4, "O125–Cu98": 2.04, "O129–Cu83": 3.37, "O129–Cu84": 3.48}, "bonded_neighbours_Å": {"Cu83": "9 Cu at 2.45 to 2.62", "Cu84": "O153 2.17, 9 Cu at 2.48 to 2.61", "Cu86": "O165 2.10, 9 Cu at 2.47 to 2.55", "Cu98": "O125 2.04, 9 Cu at 2.48 to 2.58", "O125": "C124 1.27, Cu98 2.04", "O129": "H166 1.16, C127 1.29", "O165": "H167 0.97, H166 1.24, Cu86 2.10, Cu103 2.17", "H166": "O129 1.16, O165 1.24"}, "bader_charges_e": {"Cu83": 0.11, "Cu84": 0.16, "Cu86": 0.16, "Cu98": 0.17, "O125": -1.22, "O129": -1.23, "O165": -1.2, "H166": 0.65}, "work_function_eV": 2.9, "dipole_e_Å": 1.7}, {"state": "the surface after the step", "is": "a minimum", "lengths_Å": {"O165–Cu94": 2.0}, "bonded_neighbours_Å": {"Cu82": "O165 1.99, 9 Cu at 2.41 to 2.69", "Cu89": "9 Cu at 2.46 to 2.56", "Cu93": "9 Cu at 2.46 to 2.54", "Cu94": "O165 2.00, 9 Cu at 2.43 to 2.69", "Cu99": "O165 2.01, 9 Cu at 2.43 to 2.61", "O165": "H167 0.96, Cu82 1.99, Cu94 2.00, Cu99 2.01"}, "bader_charges_e": {"Cu82": 0.23, "Cu89": -0.03, "Cu93": -0.04, "Cu94": 0.23, "Cu99": 0.24, "O165": -1.2}, "work_function_eV": 3.32, "dipole_e_Å": 1.35, "other_bonds_since_the_reactants": "Cu82–O165 and Cu99–O165 formed"}], "positions_Å": {"the constrained top": "Cu82 -1.42 5.03 12.14; Cu83 -1.45 2.53 12.10; Cu84 0.73 3.71 12.16; Cu86 0.74 1.23 12.19; Cu89 -5.88 5.04 12.10; Cu93 -5.90 2.45 12.17; Cu94 -3.66 3.75 12.14; Cu98 -3.65 1.19 12.19; Cu99 -3.64 6.27 12.06; Cu103 -1.43 -0.09 12.21; C109 -6.70 4.03 15.59; C110 -5.39 4.28 14.91; O111 -5.26 3.77 13.74; C112 -4.41 5.07 15.51; C113 -3.20 5.45 14.92; C114 -2.25 6.36 15.63; O115 -2.85 5.07 13.74; H116 -6.97 2.98 15.51; H117 -7.46 4.60 15.05; H118 -6.70 4.34 16.64; H119 -4.62 5.46 16.50; H120 -2.54 6.55 16.66; H121 -1.25 5.94 15.58; H122 -2.23 7.31 15.08; C124 -3.17 1.64 15.14; O125 -2.79 1.77 13.94; C127 -1.17 2.68 16.23; O129 -0.32 2.57 15.27; O165 -0.27 0.59 13.92; H166 -0.40 1.62 14.60; H167 0.34 -0.02 14.36", "the surface after the step": "Cu82 -1.39 5.04 12.13; Cu83 -1.45 2.44 12.19; Cu84 0.76 3.71 12.18; Cu86 0.75 1.19 12.07; Cu94 -3.73 3.71 12.15; Cu98 -3.69 1.18 12.22; Cu99 -3.67 6.31 12.14; C124 -2.20 1.21 14.94; O125 -2.68 1.79 13.90; C127 -0.05 2.46 14.95; O129 -0.28 3.14 13.89; O165 -2.90 4.99 13.43; H167 -2.85 4.92 14.39"}, "notes_on_the_results": {"doubts": ["Its top is no saddle, but a structure on the way that stands in for one, so it's rough."]}}], "rates": {"about": "Rates are by transition-state theory, from each named method's energies on r²SCAN+rVV10's structures, with a value for each temperature. The spread is the range of the methods' logarithms. rev-vdW-DF2 and optB88-vdW are close kin, so their agreement shows little. Gases are ideal, with their translation, rigid rotation, symmetry number and spin. Calculated vibrations are r²SCAN+rVV10's harmonic ones, of the whole molecule and of the surface's light atoms that it engages. A small imaginary one counts as real, and any under 50 cm⁻¹ is raised to that. Estimated vibrations come from a rule of ours, which turns a gas's rigid motions into soft vibrations and is fitted to calculated ones, so their prefactors are only typical ones. On 919 calculated states, most of them outside that fit, it misses the free energy's thermal part by 12% on average (about 13-fold in a rate at 280 °C), and by far more with bulky ligands, so it's shifted to match a like calculated state where there is one. Every site is taken to cover 0.2 nm², to match the calculated one, to ignore its neighbours and to trap each molecule that strikes it while it's empty. Desorption follows from that by detailed balance. “At once” marks a constant over kT/h, about 10¹³ s⁻¹, where this theory fails and no spread is given. A reaction's rate is how fast an unreacted site is converted for good, if that were its only reaction. A layer's group that leaves as a molecule counts as lost only once it's in the gas. The rate includes the wait for a molecule, so it can't exceed the collisions, and methods that all reach that limit may still differ on the barrier. Tunnelling, other conformers and a weakly bound molecule's free gliding are left out, so the spread isn't the whole error. These are single steps on an ideal face, and not rates of growth. An estimate of a top's vibrations is raised by 0.13 eV at 500 K, which is the median excess of the calculated ones in like losses.", "celsius": [150, 250, 350, 450], "gas_pressure_Pa": 10, "log10_collisions_with_a_site_per_second": [4.8, 4.7, 4.7, 4.7], "the_whole_molecule": {"vibrations": "calculated", "entropy_of_adsorption_J_per_mol_K_at_250_C_and_1_bar": -162, "desorption": {"log10_prefactor_per_second_at_250_C": 17.0, "arrhenius_activation_energy_eV_at_250_C": {"r²SCAN+rVV10": 0.67, "rev-vdW-DF2": 0.58, "optB88-vdW": 0.63}, "log10_rate_constant_per_second": {"r²SCAN+rVV10": [8.9, 10.5, 11.5, 12.3], "rev-vdW-DF2": [10.0, 11.4, 12.3, 12.9], "optB88-vdW": [9.5, 10.9, 11.9, 12.6], "spread": [1.1, 0.9, 0.8, 0.6]}}, "log10_share_of_sites_taken_if_it_did_not_react": {"r²SCAN+rVV10": [-4.2, -5.8, -6.8, -7.6], "rev-vdW-DF2": [-5.2, -6.6, -7.6, -8.2], "optB88-vdW": [-4.7, -6.2, -7.2, -7.9], "spread": [1.0, 0.8, 0.8, 0.6]}}, "reactions": [{"equation": "C₅H₇O₂* + H₂O → Hacac + OH*", "note": "A constrained structure stands in for its transition state, so its rate is rough.", "vibrations": "calculated and estimated", "over_its_transition_state_from_the_bound_molecule": {"log10_prefactor_per_second_at_250_C": 14.4, "arrhenius_activation_energy_eV_at_250_C": {"r²SCAN+rVV10": 0.7, "rev-vdW-DF2": 0.65, "optB88-vdW": 0.69}, "log10_rate_constant_per_second": {"r²SCAN+rVV10": [6.1, 7.7, 8.8, 9.6], "rev-vdW-DF2": [6.7, 8.1, 9.2, 9.9], "optB88-vdW": [6.2, 7.8, 8.9, 9.7], "spread": [0.6, 0.4, 0.4, 0.3]}}, "log10_chance_that_a_colliding_molecule_reacts_before_it_leaves": {"r²SCAN+rVV10": [-5.9, -4.5, -3.7, -3.1], "rev-vdW-DF2": [-3.9, -3.4, -3.1, -3.0], "optB88-vdW": [-6.5, -5.0, -4.0, -3.4], "spread": [2.6, 1.6, 0.9, 0.4]}, "log10_rate_per_site_per_second": {"r²SCAN+rVV10": [-1.1, 0.2, 1.0, 1.5], "rev-vdW-DF2": [0.9, 1.4, 1.6, 1.7], "optB88-vdW": [-1.7, -0.2, 0.7, 1.3], "spread": [2.6, 1.6, 0.9, 0.4]}}]}, "notes_on_the_results": {"doubts": ["The face has rearranged under the bound molecule, in that 2 of its Cu–O bonds parted. The binding includes that, and no barrier to it was searched for."]}, "run_times": ["r²SCAN+rVV10 relaxation, with the learned potential PET-MAD choosing the steps, 7 runs (152 to 167 atoms): 185 to 749 s each on 16 vCPUs (AMD EPYC, Intel Xeon).", "r²SCAN+rVV10 single point, with a search for lower electronic states, 8 runs (152 to 167 atoms): 981 to 2,170 s each on 16 vCPUs (AMD EPYC, Intel Xeon).", "r²SCAN+rVV10 relaxation of a molecule in the DFT code, with the learned potential PET-MAD choosing the steps, 2 runs (3 to 15 atoms): 14 to 37 s each on 8 vCPUs (AMD EPYC).", "r²SCAN+rVV10 single point of a molecule in the DFT code, with a search for lower electronic states, 2 runs (3 to 15 atoms): 15 to 28 s each on 8 vCPUs (AMD EPYC).", "search for the step's paths with the learned potential PET-MAD and D3(BJ) (167 atoms): 8,821 s on 32 vCPUs (AMD EPYC).", "r²SCAN+rVV10 search for saddles and their ends in the DFT code, with the learned potential PET-MAD choosing the steps (167 atoms): 54,049 s on 16 vCPUs (Intel Xeon).", "search for the lowest product with the learned potential PET-MAD and D3(BJ) (167 atoms): 345 s on 32 vCPUs (Intel Xeon).", "r²SCAN+rVV10 search near a path's top in the DFT code, with the learned potential PET-MAD choosing the steps (167 atoms): 980 s on 16 vCPUs (Intel Xeon).", "rev-vdW-DF2 single point, with a search for lower electronic states, 4 runs (152 to 167 atoms): 596 to 2,575 s each on 16 vCPUs (AMD EPYC, Intel Xeon).", "optB88-vdW single point, with a search for lower electronic states, 4 runs (152 to 167 atoms): 548 to 726 s each on 16 vCPUs (AMD EPYC).", "RPBE single point, with a search for lower electronic states, 4 runs (152 to 167 atoms): 520 to 1,107 s each on 16 vCPUs (AMD EPYC, Intel Xeon).", "anneals by molecular dynamics, and relaxations with a learned potential, and not DFT (152 atoms): 61 s on one shared H100.", "rev-vdW-DF2 single point of a molecule in the DFT code, with a search for lower electronic states, 2 runs (3 to 15 atoms): 9 to 33 s each on 8 vCPUs (AMD EPYC).", "optB88-vdW single point of a molecule in the DFT code, with a search for lower electronic states, 2 runs (3 to 15 atoms): 16 to 33 s each on 8 vCPUs (AMD EPYC).", "RPBE single point of a molecule in the DFT code, with a search for lower electronic states, 2 runs (3 to 15 atoms): 6 to 22 s each on 8 vCPUs (AMD EPYC).", "r²SCAN+rVV10 force constants by finite differences in the DFT code, 4 runs (152 to 167 atoms): 1,929 to 5,313 s each on 16 vCPUs (AMD EPYC, Intel Xeon).", "r²SCAN+rVV10 force constants by finite differences in the DFT code, 2 runs (3 to 15 atoms): 57 to 488 s each on 8 vCPUs (AMD EPYC)."]}